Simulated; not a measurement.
{"conductor": "Cu2Al3 (D513)", "space_group": "P-3m1 (164)", "shape": "a free-standing (11-20) film", "atoms_in_the_bare_cut's_repeat": "Al6Cu4", "nominal_thickness_nm_at_r²SCAN's_lattice": 0.41, "series": ["The (11-20) films of Cu2Al3 (D513)"], "about": "The ballistic conductance counts the channels that are open along the current, with the atoms at rest. It's the most that this perfect periodic structure could pass, with ideal contacts, and isn't a resistivity: a real line conducts far less once it's longer than a mean free path, and roughness can scatter its surface's states most.", "method": "Plane-wave PAW DFT in VASP, in r²SCAN, PBEsol and RPBE, at 450 eV, with the datasets Al and Cu, about 15 Å of vacuum and no dipole correction. The structure is r²SCAN's, and in PBEsol and RPBE it's scaled evenly to that method's own bulk volume, without being relaxed again. The self-consistent run, which gives the work function, has a Gaussian smearing of 0.06 eV, and k-points that span 60 Å or more. In its fixed potential we took the bands and their slopes at 902 k-points in r²SCAN, on a mesh that is 3 times as fine near the Fermi level. Our own script then continued each level linearly across its cell of that mesh, found the chemical potential at 300 K, and averaged the number of open channels over the electrons' energies. The bulk's values are calculated likewise, along the same direction. The nominal thickness is that of a layer that holds the conductor's atoms at the bulk's mean volume for an atom. The excess energy is at 0 K, over as much of the bulk crystal as its atoms make. 1 fΩ m² is 10⁻¹⁵ Ω m², and one quantum is 77.5 µS.", "structure_found_by": "It's a flat cut through the crystal. It keeps r²SCAN's bulk lattice along its plane, in the shortest repeat. PBEsol relaxed all its atoms, both as cut and from a shaken start with no symmetry. The shaken one ended no lower, to within 5 meV, so r²SCAN then relaxed the other. Longer repeats and other packings weren't searched, so it needn't be the lowest form, and a real film might reconstruct or break up. r²SCAN's relaxation has 0.1 eV of smearing, and k-points that span 40 Å or more. With those it also tried a start with parallel moments and one with mixed signs. No moment of 0.1 μB stayed that lowers the cell by 3 meV, so the final runs start with no spin.", "tests": "Our sums gave free electrons' exact conductance within 1% in one, two and three dimensions, but they can miscount at a node or a small gap, usually upwards, unless the mesh there is very fine. Several metals' bulk conductances are within about 1% of those that a second code, our DFT code, gave by another method, and CoSi's and CuAl2's within 3%. A finer mesh moved most tested bulks' by at most about 1%. In seven films, of Cu, Ru, Mo, NiAl, MoP, CoSi and NbAs, a cutoff of 600 eV, 5 Å more vacuum, denser k-points or a finer mesh for the bands moved r²SCAN's conductance by at most 1.1%, its excess energy by 0.4% and its work function by 0.03 eV (0.7%). ", "lab_check": "The conductance hasn't been checked against measurements. The work functions missed our check, on 24 clean faces of ten elements, in films of 1.5 nm or more, against Derry, Kern and Worth's recommended values (as arXiv:1902.07811 quotes them). On average r²SCAN's were 0.28 eV (5.9%) off, PBEsol's 0.20 eV (4.2%) and RPBE's 0.41 eV (8.7%), mostly too low, where our mark was 5%. Their changes between faces were 38 to 43% off, against a mark of 35%, though about 89% had the right sign.", "results": {"r²SCAN": {"ballistic_conductance_along": {"[0001]": {"in_quanta_of_2e2_over_h_per_nm_of_width": 3.6, "per_area_of_the_cross_section_per_fOhm_m2": 0.681, "the_bulk's_per_fOhm_m2": 0.532, "over_the_bulk's": 1.28, "quanta_with_the_chemical_potential_shifted_by_eV": {"-0.2": 3.6, "-0.1": 3.6, "+0.1": 3.65, "+0.2": 3.64}, "conductivity_over_the_bulk's_if_all_states_had_one_lifetime": 1.19}, "[1-100]": {"in_quanta_of_2e2_over_h_per_nm_of_width": 3.98, "per_area_of_the_cross_section_per_fOhm_m2": 0.753, "the_bulk's_per_fOhm_m2": 0.558, "over_the_bulk's": 1.35, "quanta_with_the_chemical_potential_shifted_by_eV": {"-0.2": 4.11, "-0.1": 4.05, "+0.1": 4.01, "+0.2": 3.94}, "conductivity_over_the_bulk's_if_all_states_had_one_lifetime": 1.1}}, "density_of_states_at_the_chemical_potential_per_eV_and_atom_of_the_conductor": 0.291, "the_bulk's_density_of_states": 0.19, "work_function_eV": 4.54, "excess_energy_eV_per_atom": 0.5, "excess_energy_per_nominal_surface_J_m2": 1.13}, "PBEsol": {"lengths_scaled_by": 1.0001, "ballistic_conductance_along": {"[0001]": {"in_quanta_of_2e2_over_h_per_nm_of_width": 3.76, "per_area_of_the_cross_section_per_fOhm_m2": 0.711, "the_bulk's_per_fOhm_m2": 0.572, "over_the_bulk's": 1.24, "quanta_with_the_chemical_potential_shifted_by_eV": {"-0.2": 3.6, "-0.1": 3.68, "+0.1": 3.97, "+0.2": 3.75}, "conductivity_over_the_bulk's_if_all_states_had_one_lifetime": 1.19}, "[1-100]": {"in_quanta_of_2e2_over_h_per_nm_of_width": 4.18, "per_area_of_the_cross_section_per_fOhm_m2": 0.791, "the_bulk's_per_fOhm_m2": 0.591, "over_the_bulk's": 1.34, "quanta_with_the_chemical_potential_shifted_by_eV": {"-0.2": 4.18, "-0.1": 4.18, "+0.1": 4.43, "+0.2": 4.08}, "conductivity_over_the_bulk's_if_all_states_had_one_lifetime": 1.12}}, "density_of_states_at_the_chemical_potential_per_eV_and_atom_of_the_conductor": 0.325, "the_bulk's_density_of_states": 0.234, "work_function_eV": 4.52, "excess_energy_eV_per_atom": 0.515, "excess_energy_per_nominal_surface_J_m2": 1.17}, "RPBE": {"lengths_scaled_by": 1.0197, "ballistic_conductance_along": {"[0001]": {"in_quanta_of_2e2_over_h_per_nm_of_width": 3.59, "per_area_of_the_cross_section_per_fOhm_m2": 0.666, "the_bulk's_per_fOhm_m2": 0.614, "over_the_bulk's": 1.09, "quanta_with_the_chemical_potential_shifted_by_eV": {"-0.2": 3.49, "-0.1": 3.55, "+0.1": 3.64, "+0.2": 3.58}, "conductivity_over_the_bulk's_if_all_states_had_one_lifetime": 1.05}, "[1-100]": {"in_quanta_of_2e2_over_h_per_nm_of_width": 4.01, "per_area_of_the_cross_section_per_fOhm_m2": 0.744, "the_bulk's_per_fOhm_m2": 0.618, "over_the_bulk's": 1.2, "quanta_with_the_chemical_potential_shifted_by_eV": {"-0.2": 4.0, "-0.1": 4.05, "+0.1": 4.07, "+0.2": 3.9}, "conductivity_over_the_bulk's_if_all_states_had_one_lifetime": 1.03}}, "density_of_states_at_the_chemical_potential_per_eV_and_atom_of_the_conductor": 0.32, "the_bulk's_density_of_states": 0.274, "work_function_eV": 4.32, "excess_energy_eV_per_atom": 0.395, "excess_energy_per_nominal_surface_J_m2": 0.86}}, "agreement_on_the_conductance_per_area": {"[0001]": {"range_across_methods_as_percent_of_their_mean": 7, "it_is": "above the bulk's in every method"}, "[1-100]": {"range_across_methods_as_percent_of_their_mean": 6, "it_is": "above the bulk's in every method"}}, "inside_the_film": {"about": "In r²SCAN. The shares of the conductance along [0001] weigh each state by its projections on the atoms' spheres, which favour d orbitals.", "layers": 2, "spacings_of_the_top_layers_in_the_bulk_and_here_A": [[2.048, 2.022]], "percent_of_the_conductance_by_layer_from_the_top": [["Al3Cu2", 50.0], ["Al3Cu2", 50.0]]}, "structure_in_r²SCAN": {"repeat_A": [[4.9895, 0.0, 0.0], [0.0, 7.095, 0.0]], "currents'_directions": {"[0001]": [1.0, 0.0, 0.0], "[1-100]": [0.0, 1.0, 0.0]}, "atoms_A": [["Cu", 0.72, 1.139, 7.477], ["Cu", 4.27, 5.956, 7.477], ["Al", 3.236, 1.165, 7.561], ["Al", 1.753, 5.93, 7.561], ["Al", 0.0, 3.547, 7.371], ["Cu", 0.72, 4.686, 9.523], ["Cu", 4.27, 2.409, 9.523], ["Al", 3.236, 4.712, 9.439], ["Al", 1.753, 2.383, 9.439], ["Al", 0.0, 0.0, 9.629]]}, "run_times": ["r²SCAN relaxation of a bulk crystal, in VASP, 2 runs (5 atoms): 97 to 263 s each on 16 vCPUs (AMD EPYC).", "r²SCAN bands of a bulk crystal, in VASP (5 atoms): 396 s on 32 vCPUs (AMD EPYC).", "PBEsol relaxation of a bulk crystal, in VASP, 2 runs (5 atoms): 46 to 96 s each on 16 vCPUs (AMD EPYC).", "PBEsol bands of a bulk crystal, in VASP (5 atoms): 164 s on 32 vCPUs (AMD EPYC).", "RPBE relaxation of a bulk crystal, in VASP, 2 runs (5 atoms): 24 to 106 s each on 16 vCPUs (Intel Xeon).", "RPBE bands of a bulk crystal, in VASP (5 atoms): 156 s on 32 vCPUs (AMD EPYC).", "PBEsol relaxation of a film, in VASP, 2 runs (10 atoms): 284 to 353 s each on 16 vCPUs (AMD EPYC, Intel Xeon).", "r²SCAN relaxation of a film, in VASP (10 atoms): 453 s on 16 vCPUs (AMD EPYC).", "r²SCAN single point of a film, in VASP, 2 runs (10 atoms): 377 to 568 s each on 16 vCPUs (AMD EPYC, Intel Xeon).", "r²SCAN bands of a film, in VASP (10 atoms): 5,485 s on 16 vCPUs (Intel Xeon).", "r²SCAN single point of a bulk crystal, in VASP (5 atoms): 443 s on 16 vCPUs (Intel Xeon).", "PBEsol bands of a film, in VASP (10 atoms): 2,467 s on 16 vCPUs (AMD EPYC).", "PBEsol single point of a bulk crystal, in VASP (5 atoms): 228 s on 16 vCPUs (AMD EPYC).", "RPBE bands of a film, in VASP (10 atoms): 2,490 s on 16 vCPUs (AMD EPYC).", "RPBE single point of a bulk crystal, in VASP (5 atoms): 222 s on 16 vCPUs (Intel Xeon)."]}